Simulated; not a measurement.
{"formula": "C8H18N2S", "space_group": "P-1", "property": "relaxed structure and formation energy", "method": {"name": "r²SCAN+rVV10", "program": "dft", "known_error": "On molecular and organic crystals with hydrogen in our tests, none with a Hubbard U, it put 14 formation energies 0.1 eV per atom below their measured enthalpies, and made volumes 5% too small, on average. Its competing phases and elements may have used any of our builds. Put on one zero, their energies agreed within 0.13 meV per atom in nine of ten, but about one magnetic run in fifty ended in another state."}, "notes": ["The hull is built from a list of measured and predicted phases of these elements, in the same method. Most of those were relaxed by a learned potential and then loosely by DFT, which in a few left the potential's cell as it was.", "The formation energy leaves out zero-point energy, which matters with so much hydrogen.", "The cohesive energy is relative to free atoms, and not to free molecules.", "An organic compound can lie far above the hull and still keep, since its bonds change only over high barriers.", "The groups are judged by their atoms' distances, and leave out bonds to metals.", "A label such as C1 counts that element's sites, in the structure's order.", "The formation energy is relative to graphite, H₂ molecules, N₂ molecules and orthorhombic S₈.", "Our list of phases has no other structure of this formula, so none was compared.", "In a crystal of molecules, the gap in r²SCAN+rVV10 was typically 35 to 45% narrower than by G₀W₀ in our tests."], "structure": {"cell": {"a": 5.848, "b": 9.136, "c": 9.729, "alpha": 71.92, "beta": 88.16, "gamma": 85.35}, "sites": [["C", "2i", 0.0014, 0.245, 0.1284], ["C", "2i", 0.0247, 0.5986, 0.7009], ["C", "2i", 0.1265, 0.285, 0.2463], ["C", "2i", 0.211, 0.146, 0.7664], ["C", "2i", 0.3544, 0.3522, 0.1884], ["C", "2i", 0.4537, 0.7802, 0.1219], ["C", "2i", 0.4661, 0.1755, 0.7493], ["C", "2i", 0.4974, 0.6931, 0.3899], ["H", "2i", 0.042, 0.6494, 0.9602], ["H", "2i", 0.0656, 0.4938, 0.7907], ["H", "2i", 0.0623, 0.4323, 0.3828], ["H", "2i", 0.108, 0.1654, 0.0856], ["H", "2i", 0.1574, 0.8076, 0.8287], ["H", "2i", 0.1102, 0.2515, 0.7681], ["H", "2i", 0.1844, 0.6482, 0.6555], ["H", "2i", 0.1539, 0.1122, 0.6755], ["H", "2i", 0.1792, 0.0552, 0.867], ["H", "2i", 0.2711, 0.7611, 0.1321], ["H", "2i", 0.3159, 0.6709, 0.4066], ["H", "2i", 0.3232, 0.4546, 0.0945], ["H", "2i", 0.4391, 0.3869, 0.2705], ["H", "2i", 0.4077, 0.412, 0.6177], ["H", "2i", 0.468, 0.2684, 0.1556], ["H", "2i", 0.4397, 0.2818, 0.5158], ["H", "2i", 0.4829, 0.8703, 0.0203], ["H", "2i", 0.4512, 0.3265, 0.8819], ["N", "2i", 0.1641, 0.1478, 0.3737], ["N", "2i", 0.4075, 0.9739, 0.2436], ["S", "2i", 0.2917, 0.9924, 0.3831]], "relaxed_in": "r²SCAN+rVV10", "before_relaxation": {"source": "a measured one from the Crystallography Open Database", "space_group": "P-1", "cell": {"a": 5.97, "b": 9.288, "c": 9.934, "alpha": 72.5, "beta": 88.34, "gamma": 84.66}, "sites": [["C", "2i", 0.0039, 0.2477, 0.1306], ["C", "2i", 0.0114, 0.5952, 0.7033], ["C", "2i", 0.1302, 0.2853, 0.246], ["C", "2i", 0.2296, 0.1476, 0.762], ["C", "2i", 0.357, 0.343, 0.1909], ["C", "2i", 0.4406, 0.7835, 0.1271], ["C", "2i", 0.4792, 0.1735, 0.7466], ["C", "2i", 0.4834, 0.6992, 0.389], ["H", "2i", 0.0282, 0.6629, 0.9445], ["H", "2i", 0.0404, 0.4994, 0.7834], ["H", "2i", 0.0615, 0.4283, 0.3751], ["H", "2i", 0.088, 0.1792, 0.0912], ["H", "2i", 0.1331, 0.7942, 0.8362], ["H", "2i", 0.1443, 0.2378, 0.7677], ["H", "2i", 0.1622, 0.6341, 0.6617], ["H", "2i", 0.1768, 0.1178, 0.6836], ["H", "2i", 0.2053, 0.0671, 0.8496], ["H", "2i", 0.282, 0.7721, 0.1299], ["H", "2i", 0.3295, 0.6806, 0.4032], ["H", "2i", 0.3326, 0.435, 0.1138], ["H", "2i", 0.4334, 0.3714, 0.2642], ["H", "2i", 0.4442, 0.3947, 0.6158], ["H", "2i", 0.4477, 0.2672, 0.157], ["H", "2i", 0.4637, 0.2799, 0.5243], ["H", "2i", 0.4695, 0.8582, 0.0432], ["H", "2i", 0.4834, 0.3094, 0.8776], ["N", "2i", 0.1612, 0.1508, 0.3715], ["N", "2i", 0.3976, 0.9758, 0.2456], ["S", "2i", 0.284, 0.9961, 0.3811]]}}, "values": {"formation_energy_eV_per_atom": -0.105, "energy_above_hull_meV_per_atom": 149, "cohesive_energy_eV_per_atom": 4.12, "band_gap_eV": 3.02, "gap_is_direct": false, "least_direct_gap_eV": 3.04, "density_g_per_cm3": 1.18, "volume_Å3_per_atom": 8.49, "magnetic_order": "none", "covalent_groups_of_non_metals_per_formula_unit": {"C8H18N2S": 1}, "dimensions_of_bonding": 0, "is_polar": false, "nearest_neighbours_Å": {"C–H": 1.09, "C–N": 1.47, "N–S": 1.53}, "neighbours": {"C1, C2, C4, C5, C6 and C8": "3 H at 1.09 Å and 1 C at 1.53 Å", "C3 and C7": "1 N at 1.47 to 1.48 Å and 3 C at 1.53 Å", "H1, H2, H3, H4, H5, H6, H7, H8, H9, H10, H11, H12, H13, H14, H15, H16, H17 and H18": "1 C at 1.09 Å", "N1 and N2": "1 C at 1.47 to 1.48 Å and 1 S at 1.53 to 1.55 Å (C–N–S 118 to 129°)", "S": "2 N at 1.53 and 1.55 Å (118° apart)"}, "lowest_mixture_of_other_formulas": [{"formula": "CH4", "space_group": "I-43m", "share_of_atoms": 0.431, "formation_energy_eV_per_atom": -0.258, "structure_is_from": "the Materials Project"}, {"formula": "(NH4)2S", "space_group": "Fm-3m", "share_of_atoms": 0.379, "formation_energy_eV_per_atom": -0.377, "structure_is_from": "OQMD"}, {"formula": "C", "share_of_atoms": 0.19}], "energy_above_that_mixture_meV_per_atom": 149}, "measured": ["Measured at 100 K: a = 5.970 Å, b = 9.288 Å, c = 9.934 Å, α = 72.50°, β = 88.34° and γ = 84.66° (Hinchley et al., Journal of the Chemical Society, Dalton Transactions, 2002; COD 7012055). The relaxed volume is 5.8% smaller. In the measured cell, the relaxed fractional coordinates put every atom but H within 0.12 Å of its measured place, and every H within 0.27 Å. A measured place of H is often rough, above all where it was found with X-rays, which hardly see H and put it too near the atom that it is bonded to."], "notes_on_the_results": {"notes": ["DFT reaches this structure both by itself and after a learned potential has taken the relaxation's first steps. No distortion of lower symmetry was looked for, except any that an order of spins or orbitals brings, so the crystal may be unstable against one.", "Its volume ends 6% smaller than in the measured structure from which it began. The calculation leaves out thermal and zero-point expansion.", "The strongest bonds, judged by their lengths, form separate C₈H₁₈N₂S groups, and the shortest contact between those is H–H at 2.24 Å. Between atoms other than H it is S–S at 3.43 Å.", "No moments survive from a start with parallel spins.", "The band gap is indirect, from a point near k = (0.13, 0.41, −0.22) to the zone-boundary point k = (0.5, 0.5, 0.5). The least direct gap lies at the zone-boundary point k = (0.5, 0.5, 0.5). Here k is in the reciprocal axes of the conventional cell."]}, "run_times": {"relaxation_and_ground_state": ["The learned potential PET-MAD, first guess at the structure, which DFT may not use (58 atoms): 45 s on 4 vCPUs (AMD EPYC).", "r²SCAN+rVV10 single point, 2 runs (58 atoms, 24 k-points, spin-polarised): 13 to 14 s each on 16 vCPUs (AMD EPYC).", "r²SCAN+rVV10 relaxation, 5 runs (58 atoms): from 9 s (24 k-points, 2 steps) to 28 s (24 k-points, 14 steps) on 16 vCPUs (AMD EPYC), summing to 84 s.", "r²SCAN+rVV10 single point with band energies, 3 runs (58 atoms, 24 k-points): from 9 s (bands at 15 k-points) to 20 s (bands at 92 k-points) on 16 vCPUs (AMD EPYC), summing to 43 s.", "Together these used 44 vCPU-minutes."]}}